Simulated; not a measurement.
{"formula": "Be2V2O7", "space_group": "C2/c", "property": "relaxed structure and formation energy", "method": {"name": "r²SCAN", "program": "dft", "known_error": "On oxides and halides in our tests, it missed measured formation enthalpies by 0.07 eV per atom and volumes by 1% on average. Its competing phases and elements may have used any of our builds. Put on one zero, their energies agreed within 0.13 meV per atom in nine of ten, but about one magnetic run in fifty ended in another state."}, "notes": ["A learned potential took the relaxation's first steps, and DFT finished it. No distortion of lower symmetry was looked for, except any that an order of spins or orbitals brings, so the crystal may be unstable against one.", "The hull is built from a list of measured and predicted phases of these elements, in the same method. Most of those were relaxed by a learned potential and then loosely by DFT, which in a few left the potential's cell as it was.", "In our tests the cohesive energies of 22 transition metals missed by 0.4 eV per atom on average, and a compound carries its elements' errors in proportion.", "A label such as O1 counts that element's sites, in the structure's order.", "The formation energy is relative to hcp Be, bcc V and O₂ molecules.", "In our tests on thirteen oxides of pentavalent V, the gap in r²SCAN was from 13% narrower than the measured one to 30% wider, and more often wider."], "caution": "Some of these results are doubtful; see the notes after them.", "structure": {"cell": {"a": 7.275, "b": 7.766, "c": 9.525, "beta": 109.8}, "sites": [["Be", "8f", 0.143, 0.1431, 0.4413], ["V", "8f", 0.2268, 0.2101, 0.7893], ["O", "4e", 0, 0.681, 0.25], ["O", "8f", 0.0869, 0.1739, 0.1004], ["O", "8f", 0.2082, 0.0238, 0.8701], ["O", "8f", 0.2377, 0.3163, 0.3819]], "relaxed_in": "r²SCAN", "before_relaxation": {"source": "a guess, made by putting other elements into another crystal's structure, and relaxing or resizing it with learned potentials", "space_group": "C2/c", "cell": {"a": 7.341, "b": 7.856, "c": 9.661, "beta": 111}, "sites": [["Be", "8f", 0.1427, 0.1455, 0.4364], ["V", "8f", 0.2227, 0.2059, 0.785], ["O", "4e", 0, 0.6799, 0.25], ["O", "8f", 0.0861, 0.1806, 0.107], ["O", "8f", 0.2033, 0.0232, 0.8692], ["O", "8f", 0.2426, 0.3185, 0.3845]]}}, "values": {"formation_energy_eV_per_atom": -2.62, "energy_above_hull_meV_per_atom": 39, "cohesive_energy_eV_per_atom": 5.97, "band_gap_eV": 3.21, "gap_is_direct": false, "least_direct_gap_eV": 3.26, "density_g_per_cm3": 3.04, "volume_Å3_per_atom": 11.51, "magnetic_order": "none", "dimensions_of_bonding": 3, "is_polar": false, "nearest_neighbours_Å": {"Be–O": 1.6, "V–O": 1.67}, "neighbours": {"Be": "4 O at 1.60 to 1.69 Å [BeO₄ tetrahedron, angles 93 to 117°]", "V": "4 O (2 at 1.67, 1 at 1.75 and 1 at 1.78 Å) [VO₄ tetrahedron, angles 106 to 113°]", "O1": "2 V at 1.78 Å (123° apart)", "O2": "1 Be at 1.60 Å and 1 V at 1.67 Å", "O3": "1 Be at 1.61 Å and 1 V at 1.67 Å", "O4": "2 Be at 1.64 and 1.69 Å and 1 V at 1.75 Å"}, "shortest_distances_of_other_pairs_Å": {"Be–Be": 2.29, "Be–V": 2.9, "V–V": 3.13}, "lowest_mixture_of_other_formulas": [{"formula": "V2O5", "space_group": "P4/n", "share_of_atoms": 0.636, "formation_energy_eV_per_atom": -2.478, "structure_is_from": "our own calculations"}, {"formula": "BeO", "space_group": "P6_3mc", "share_of_atoms": 0.364, "formation_energy_eV_per_atom": -2.978, "structure_is_from": "the Materials Project"}], "energy_above_that_mixture_meV_per_atom": 39}, "notes_on_the_results": {"notes": ["Through its 4 O, Be shares an edge with 1 Be, and corners with 4 V. Through its 4 O, V shares corners with 4 Be and 1 V (V–O–V 123°).", "The V₂O₅ in the mixture lies 12 meV per atom below a measured form, which is in space group Pmmn (COD 2020756).", "Learned potentials relaxed some other structures of this formula and put them higher, and DFT didn't calculate them, so one may still be lower. The nearest is in space group P-1, and is estimated to lie about 25 meV per atom higher.", "The relaxed crystal is itself among the listed phases, one built by analogy with a form of Zn₂V₂O₇.", "No moments survive from a start with parallel spins.", "The band gap is indirect, from a point near k = (0.24, 0, −0.43) to Γ. The least direct gap lies at a point near k = (0.23, 0, −0.35). Here k is in the reciprocal axes of the conventional cell."]}, "run_times": {"relaxation_and_ground_state": ["The learned potential PET-OMat, first guess at the structure, which DFT may not use (22 atoms): 8 s on 4 vCPUs (AMD EPYC).", "r²SCAN single point (22 atoms, 45 k-points, spin-polarised): 33 s on 4 vCPUs (Intel Xeon).", "r²SCAN single point (22 atoms, 168 k-points): 16 s on 16 vCPUs (Intel Xeon).", "r²SCAN relaxation (22 atoms, 45 k-points, 8 steps): 9 s on 16 vCPUs (Intel Xeon).", "r²SCAN single point with band energies (22 atoms, 45 k-points, bands at 105 k-points): 17 s on 16 vCPUs (Intel Xeon).", "r²SCAN single point with band energies, 2 runs (22 atoms, 45 k-points): 10 s (bands at 10 k-points) and 22 s (bands at 16 k-points) on 4 vCPUs (Intel Xeon).", "Together these used 16 vCPU-minutes."]}}